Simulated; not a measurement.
{"formula": "Na2CO3", "space_group": "C2/m", "property": "surface energy and band edges", "of": {"face": "(0 0 1)", "termination": "half a plane of Na, with O at 0.98 Å beneath it as cut"}, "method": {"name": "r²SCAN on a slab, with HSE06 for the band edges that are marked so", "program": "dft", "known_error": "In our tests on ten faces, ionisation energies were on average 0.4 eV off in HSE06 and 0.8 in r²SCAN, and up to 1.1 and 1.7 too low (MgO), and seven faces' affinities 0.3 and 0.4 eV off on average, and up to 0.9 and 1.2; the surface energy is untested."}, "notes": ["The cut leaves half of one plane on each side, and a face that ends in a whole plane can have very different values.", "The cut breaks 21.5 Na–O (2.32 to 2.53 Å) bonds per nm², for the two new faces together.", "The slab is bare and stoichiometric. A learned potential (PET-OMat) chose its cut and starting positions, from which r²SCAN relaxed it, with its middle held. A reconstruction may have been missed.", "The remaining notes are on the crystal's structure and ground state.", "The gap in r²SCAN is typically 20 to 30% too narrow, by our tests."], "caution": "Some of these results are doubtful; see the notes after them.", "structure": {"cell": {"a": 8.813, "b": 5.276, "c": 5.949, "beta": 103.11}, "sites": [["Na", "2a", 0, 0, 0], ["Na", "2c", 0, 0, 0.5], ["Na", "4i", 0.3312, 0, 0.2603], ["C", "4i", 0.3361, 0, 0.7504], ["O", "4i", 0.2125, 0, 0.8312], ["O", "8j", 0.1017, 0.2892, 0.2914]], "relaxed_in": "r²SCAN", "starting_structure": "a calculated one from the Materials Project", "slab": {"atoms": 72, "thickness_A": 17.4, "surface_cell": {"a": 5.14, "b": 9.06, "gamma": 88.2}}}, "values": {"surface_energy_J_per_m2": 0.38, "ionisation_energy_eV": 4.04, "electron_affinity_eV": -0.8, "ionisation_energy_hse06_eV": 4.96, "electron_affinity_hse06_eV": -1.06, "tensile_surface_stress_averaged_over_directions_N_per_m": 0.4, "outer_atoms_move_out_from_slab_middle_A": {"Na": -0.03}}, "ground_state": {"method": "r²SCAN", "program": "dft", "energy_above_hull_meV_per_atom": 0, "magnetic_order": "none"}, "notes_on_the_results": {"notes": ["Relaxed in a learned potential, the crystal itself gains a little by distorting, which may have lowered this surface energy by up to 0.02 J/m².", "The slab's lowest empty level lies 1.2 eV below the crystal's conduction band. It isn't counted as a state of the face, since it is bound by under 0.7 eV, if at all, and so probably spreads into the vacuum.", "The surface stress isn't converged with thickness: a thinner slab gives 0.1 N/m.", "Another cut of this face gives 0.36 J/m²."]}, "run_times": {"this_property": ["The learned potential PET-OMat, first guess at the structure, which DFT may not use (12 atoms): 8 s on 4 vCPUs (Intel Xeon).", "The learned potential PET-OMat, screening and relaxations of candidate slabs, 3 runs (at most 128 atoms): from 3.5 min (1 face) to 16 min (13 faces) on 16 vCPUs, summing to 25 min.", "r²SCAN relaxation in a fixed cell, 2 runs (cell with vacuum): 41 s (48 atoms, 8 k-points, 6 steps) and 77 s (36 atoms, 12 k-points, 8 steps) on 4 vCPUs (Intel Xeon 6975P-C).", "r²SCAN relaxation in a fixed cell, 8 runs (cell with vacuum): from 31 s (48 atoms, 8 k-points, 7 steps) to 67 s (120 atoms, 6 k-points, 8 steps) on 16 vCPUs (AMD EPYC), summing to 5.4 min.", "r²SCAN single point, 5 runs: from 8 s (12 atoms, 88 k-points) to 64 s (48 atoms, 12 k-points, cell with vacuum) on 4 vCPUs, summing to 2.3 min.", "r²SCAN single point, 14 runs: from 7 s (24 atoms, 48 k-points) to 42 s (120 atoms, 8 k-points, cell with vacuum) on 16 vCPUs (AMD EPYC), summing to 4.8 min.", "r²SCAN single point with band energies, 5 runs (cell with vacuum): from 44 s (72 atoms, 12 k-points, bands at 22 k-points) to 90 s (60 atoms, 16 k-points, bands at 38 k-points) on 16 vCPUs (AMD EPYC), summing to 5.3 min.", "r²SCAN single point with band energies (12 atoms, 48 k-points, bands at 1 k-point): 6 s on 4 vCPUs (AMD EPYC).", "HSE06 single point with band energies (12 atoms, 48 k-points, bands at 1 k-point): 9 s on 16 vCPUs (AMD EPYC).", "HSE06 single point, 4 runs (cell with vacuum): from 32 s (36 atoms, 9 k-points) to 95 s (60 atoms, 6 k-points) on 16 vCPUs (AMD EPYC), summing to 4.2 min.", "Together these used 12 vCPU-hours.", "These runs were for 5 cuts of its faces together."]}}